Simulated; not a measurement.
{"formula": "NaCaGeO3(OH)", "space_group": "P2_1", "property": "relaxed structure and formation energy", "method": {"name": "r²SCAN", "program": "dft", "known_error": "On oxides and halides in our tests, it missed measured formation enthalpies by 0.07 eV per atom and volumes by 1% on average. Its competing phases and elements may have used any of our builds. Put on one zero, their energies agreed within 0.13 meV per atom in nine of ten, but about one magnetic run in fifty ended in another state."}, "notes": ["A learned potential took the relaxation's first steps, and DFT finished it. No distortion of lower symmetry was looked for, except any that an order of spins or orbitals brings, so the crystal may be unstable against one.", "The hull is built from a list of measured and predicted phases of these elements, in the same method. Most of those were relaxed by a learned potential and then loosely by DFT, which in a few left the potential's cell as it was.", "A label such as O1 counts that element's sites, in the structure's order.", "Our list of phases has no other structure of this formula, so none was compared.", "The gap in r²SCAN is typically 20 to 30% too narrow, by our tests."], "values": {"formation_energy_eV_per_atom": -2.17, "energy_above_hull_meV_per_atom": 0, "cohesive_energy_eV_per_atom": 4.76, "band_gap_eV": 4.54, "gap_is_direct": true, "least_direct_gap_eV": 4.54, "density_g_per_cm3": 3.36, "volume_Å3_per_atom": 12.39, "magnetic_order": "none", "dimensions_of_bonding": 3, "is_polar": true, "nearest_neighbours_Å": {"O–H": 1.03, "Ge–O": 1.74, "Na–O": 2.27, "Ca–O": 2.31}, "neighbours": {"Na": "5 O (4 at 2.27 to 2.54 and 1 at 3.07 Å) [3 more O at 3.20 to 3.28 Å]", "Ca": "6 O at 2.31 to 2.44 Å [CaO₆ octahedron, angles 79 to 101°]", "Ge": "4 O (1 at 1.74, 2 at 1.75 and 1 at 1.82 Å) [GeO₄ tetrahedron, angles 105 to 115°]", "O1": "1 Ge at 1.74 Å, 2 Ca at 2.37 and 2.38 Å and 2 Na at 2.54 and 3.07 Å", "O2": "1 Ge at 1.75 Å, 1 Na at 2.28 Å and 2 Ca at 2.36 Å", "O3": "1 H at 1.03 Å, 1 Ge at 1.82 Å, 1 Na at 2.32 Å and 1 Ca at 2.44 Å", "O4": "1 H at 1.53 Å (bonded to another atom), 1 Ge at 1.75 Å, 1 Na at 2.27 Å and 1 Ca at 2.31 Å", "H": "1 O at 1.03 Å, facing 1 O at 1.53 Å (O–H···O 178°)"}, "shortest_distances_of_other_pairs_Å": {"Na–Ge": 3.1, "Na–Ca": 3.35, "Ca–Ca": 3.56, "Ca–Ge": 3.62}, "lowest_mixture_of_other_formulas": [{"formula": "Na2Ca3Ge3O10", "space_group": "C2/c", "share_of_atoms": 0.592, "formation_energy_eV_per_atom": -2.453, "structure_is_by_analogy": true}, {"formula": "Na3GeO3(OH)·5H2O", "space_group": "Pbca", "share_of_atoms": 0.158, "formation_energy_eV_per_atom": -1.339, "structure_is_from": "the Materials Project"}, {"formula": "Ca(OH)2", "space_group": "P-3m1", "share_of_atoms": 0.132, "formation_energy_eV_per_atom": -2.018, "structure_is_from": "the Materials Project"}, {"formula": "Na2GeO3", "space_group": "Cmc2_1", "share_of_atoms": 0.118, "formation_energy_eV_per_atom": -1.948, "structure_is_from": "the Materials Project"}], "energy_above_that_mixture_meV_per_atom": -10}, "structure": {"cell": {"a": 5.549, "b": 7.113, "c": 5.576, "beta": 115.76}, "sites": [["Na", "2a", 0.1312, 0, 0.2403], ["Ca", "2a", 0.4959, 0.7502, 0.0072], ["Ge", "2a", 0.1535, 0.5116, 0.3759], ["O", "2a", 0.1906, 0.0011, 0.8134], ["O", "2a", 0.2614, 0.5025, 0.7202], ["O", "2a", 0.2952, 0.3042, 0.2929], ["O", "2a", 0.2948, 0.7029, 0.2874], ["H", "2a", 0.4606, 0.266, 0.4625]], "relaxed_in": "r²SCAN", "before_relaxation": {"source": "a calculated one from the Open Quantum Materials Database", "space_group": "P2_1", "cell": {"a": 5.482, "b": 7.069, "c": 5.506, "beta": 115.89}, "sites": [["Na", "2a", 0.1394, 0, 0.2557], ["Ca", "2a", 0.4978, 0.7521, 0.0034], ["Ge", "2a", 0.1536, 0.5093, 0.375], ["O", "2a", 0.197, 0.0023, 0.8094], ["O", "2a", 0.2615, 0.5029, 0.7252], ["O", "2a", 0.2964, 0.3007, 0.2931], ["O", "2a", 0.2999, 0.7048, 0.2901], ["H", "2a", 0.4716, 0.2602, 0.4749]]}}, "notes_on_the_results": {"notes": ["Through its 5 O, Na shares edges with 2 Ca and 1 Ge, and corners with 2 Na (Na–O–Na 168°), 4 Ca and 3 Ge. Through its 6 O, Ca shares edges with 2 Na and 2 Ca, and corners with 4 Na and 6 Ge. Through its 4 O, Ge shares an edge with 1 Na, and corners with 3 Na and 6 Ca.", "The formation energy is relative to bcc Na, fcc Ca, diamond Ge, O₂ molecules and H₂ molecules.", "No moments survive from a start with parallel spins.", "The band gap is direct, at Γ."]}, "run_times": {"relaxation_and_ground_state": ["The learned potential PET-MAD, first guess at the structure, which DFT may not use (16 atoms): 10 s on 4 vCPUs (AMD EPYC).", "r²SCAN single point (16 atoms, 48 k-points, spin-polarised): 45 s on 4 vCPUs (Intel Xeon).", "r²SCAN single point (16 atoms, 192 k-points): 16 s on 16 vCPUs (Intel Xeon).", "r²SCAN relaxation (16 atoms, 48 k-points, 5 steps): 10 s on 16 vCPUs (Intel Xeon).", "r²SCAN single point with band energies (16 atoms, 48 k-points, bands at 102 k-points): 22 s on 16 vCPUs (Intel Xeon).", "r²SCAN single point with band energies (16 atoms, 48 k-points, bands at 20 k-points): 28 s on 4 vCPUs (Intel Xeon).", "Together these used 18 vCPU-minutes."]}}